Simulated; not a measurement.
{"formula": "NaVN2", "space_group": "I-42d", "property": "refractive index and optical absorption", "method": {"name": "r²SCAN by independent particles, moved to HSE06's gap, without excitons, local fields, phonons or spin–orbit coupling", "program": "dft", "known_error": "In our tests on 54 crystals with direct gaps over 1.2 eV, it missed the refractive index measured below the gap by 3% on average, while Abbe numbers were about a quarter too high, and absorption near the edge was often only half the measured."}, "notes": ["The onsets share the error of HSE06's gap. In our tests on 150 semiconductors to which it gave 1 to 4 eV, HSE06 missed the measured gap by 0.3 eV on average, and was up to about 1 eV too narrow in ionic ones.", "Coordinates of k are in the reciprocal axes of the conventional cell.", "The remaining notes are on the crystal's structure and ground state.", "The crystal lies 11 meV per atom above another structure of this formula, one from our own calculations in space group Pna2_1.", "The gap in r²SCAN is typically 20 to 30% too narrow, by our tests."], "values": {"refractive_index_at_long_wavelengths": 2.75, "electronic_permittivity": 7.58, "refractive_index_at_589_nm": 3.24, "refractive_index_at_589_nm_by_polarisation": {"across c": 3.17, "along c": 3.38}, "birefringence_at_long_wavelengths": 0.153, "birefringence_at_589_nm": 0.205, "abbe_number": null, "onset_of_direct_absorption_at_1_per_μm_eV": 2.55, "onset_above_band_gap_eV": 0.12, "onset_of_direct_absorption_at_10_per_μm_eV": 2.69, "direct_absorption_at_589_nm_per_μm": 0, "efficiency_of_an_ideal_solar_cell_0.5_μm_thick_by_direct_absorption_percent": 10.8}, "structure": {"cell": {"a": 5.138, "c": 8.147}, "sites": [["Na", "4a", 0, 0, 0], ["V", "4b", 0, 0, 0.5], ["N", "8d", 0.3568, 0.25, 0.125]], "relaxed_in": "r²SCAN", "starting_structure": "a calculated one from the Alexandria database"}, "ground_state": {"method": "r²SCAN", "program": "dft", "energy_above_hull_meV_per_atom": 11, "magnetic_order": "none"}, "notes_on_the_results": {"notes": ["Every transition is moved up by 0.70 eV, which makes the least direct gap 2.55 eV, as in HSE06. The band gap in HSE06 is 2.43 eV, and without phonons nothing is absorbed between the two.", "The transition across r²SCAN's least direct gap, at a point near k = (0, 0, 0.48), is allowed: its Kane energy 2|p|²/m is 1.14 eV, as a mean over polarisations (1.7 across c and 0.00 along c). That is summed over the 2 transitions within about 0.03 eV of the lowest.", "The polarisations' onsets lie close together: their spread, from where one reaches 1 per μm to where all do, is 0.07 eV.", "Up to 10 eV, the mean ε₂, smoothed by 0.1 eV, has peaks of 16 at 3.3 eV, 5.2 at 5.0 eV, 7.5 at 6.2 eV and 3.6 at 9.4 eV.", "The mean index rises by 0.8709 from 656 to 486 nm, for an Abbe number of 2.6, which doesn't count, since the crystal absorbs at or near those wavelengths.", "Sunlight (AM1.5G) offers 7.1 mA/cm² above the band gap of 2.43 eV, of which a film 500 nm thick on a mirror, with no reflection at its front, absorbs 5.5 by direct transitions. With only the radiative loss of a perfect absorber with that gap, a film's efficiency would be 10.8%."]}, "run_times": {"this_property": ["HSE06 single point with band energies (8 atoms, 5×5×5 k-mesh, bands at 7 k-points): 13 s on 16 vCPUs (AMD EPYC).", "r²SCAN single point with independent-particle optics (8 atoms, 144 k-points, 36-point k-mesh for the optics, 67 bands, k·p interpolation between the k-points): 15 s on 4 vCPUs (AMD EPYC).", "r²SCAN single point with independent-particle optics (8 atoms, 144 k-points, 1 k-point for the optics, 22 empty bands): 8 s on 4 vCPUs (AMD EPYC).", "Together these used 5.0 vCPU-minutes."]}}